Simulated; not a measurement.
{"formula": "ZnInGaO4", "space_group": "R3m", "property": "point defect", "of": {"defect": "Y on Zn's site"}, "method": {"name": "HSE06 supercell at one k-point, with the atoms relaxed from where r²SCAN left them after a search in PBEsol, and corrected for its size, with r²SCAN's changes of energy in a larger supercell of 175 atoms", "program": "VASP 6.6.1, with our DFT code for the band gap and the permittivities, and pydefect 0.10.1 for the correction", "known_error": "Twenty donors' levels were 0.13 eV from measured ones on average, but the eight deeper than 0.1 eV were 0.3 off and the worst 1.2; those tests had no larger supercell and no relaxation in the hybrid. This method failed a later check on impurities of many sorts, though it would have passed without the cases in Ge. It missed 11 of 52 measured levels, and we allowed at most a fifth. With each missed one put at a band edge, it was off by 17% of the gap on average, and a guess of mid-gap by 24%. That leaves out 54 more, which it hadn't settled or hadn't been run for. Of the 33 in hosts other than Ge it missed 2, and was off by 9%, against that guess's 24%."}, "notes": ["Charges from +1 to −1 were calculated, in a supercell of 63 atoms whose images lie 9.9 Å apart. There, at one mean-value k-point, away from Γ, VASP relaxed eleven defect structures with PBEsol, and then, with r²SCAN, the best at each charge that the defect held. A relaxation stops, often at its first step in the second functional, once it is predicted to gain under 4 meV more in the first or 8 meV in the second, and that gain is counted. One that runs out of steps may have up to 50 meV left. The size correction (after Kumagai and Oba) uses a static permittivity of 9.4 to 13.0 by axis.", "Only the nearest neighbours are listed, so longer bonds may be left out.", "The remaining notes are on the crystal's structure and ground state.", "The gap of an oxide of Zn, Cd, In or tetravalent Sn in r²SCAN is often half the real one."], "caution": "Some of these results are doubtful; see the notes after them.", "structure": {"cell": {"a": 3.311, "c": 25.764}, "sites": [["Zn", "3a", 0, 0, 0], ["In", "3a", 0, 0, 0.2157], ["Ga", "3a", 0, 0, 0.4316], ["O", "3a", 0, 0, 0.0977], ["O", "3a", 0, 0, 0.3553], ["O", "3a", 0, 0, 0.5074], ["O", "3a", 0, 0, 0.9235]], "relaxed_in": "r²SCAN", "starting_structure": "a calculated one from the Materials Project"}, "values": {"host_band_gap_eV": 3.03, "stable_charges": [1, 0], "further_charges_may_be_stable": true, "transition_levels": [{"charges": "+1/0", "above_valence_band_eV": 3.0, "below_conduction_band_eV": 0.03, "kind": "shallow donor"}]}, "ground_state": {"method": "r²SCAN", "program": "our DFT code", "energy_above_hull_meV_per_atom": 22, "magnetic_order": "none"}, "notes_on_the_results": {"notes": ["VASP then relaxed the perfect cell and two of the defect's structures in HSE06, on the same lattice. The perfect cell's atoms moved by up to 0.02 Å, which gained 0.02 eV, and the defect's structures were given the same moves beforehand. The valence-band top is the perfect cell's highest level, moved by r²SCAN's step from its k-point to the true top. The gap of 3.03 eV is HSE06's by our DFT code on r²SCAN's structure, plus the 0.02 eV by which relaxing widened it at the cell's k-point.", "With r²SCAN, VASP also relaxed the states that are stable or nearly so in a larger supercell, of 175 atoms whose images lie 12.8 Å apart, and corrected them likewise. That changed their energies by −0.07 eV at +1. HSE06 wasn't run in that cell, and its energies at those charges are given the same changes.", "As the Fermi level rises through the gap, the defect's charge goes from +1 to 0. (+1/0) is shallow: no deeper state of its electron was found, and a hydrogen-like model with a calculated band mass of 0.23 free-electron masses binds it by roughly 0.029 eV. No negative state was found to be stable in the gap.", "Counting from the valence-band top, the study from r²SCAN's energies, in HSE06's gap of 3.01 eV on r²SCAN's structure, has (+1/0) shallow, about 0.029 eV from the conduction-band bottom by a hydrogen-like model.", "At a charge of +1, it has 5 O at 2.12 to 2.40 Å, where Zn had 5 O at 1.98 to 2.53 Å.", "In HSE06 some of the charge is in a band at a charge of 0, so that state is left out.", "The defect's own relaxation in HSE06 gained 0.02 eV at +1.", "At a charge of −1 the extra electrons spread widely from each of the search's usual starting structures that settled in PBEsol, whose conduction band lies too low. So four distorted starting structures were relaxed again at a k-point where that band lies 1.12 eV higher. None gave a settled structure with those electrons localised in the gap. A DX centre isn't ruled out.", "These further numbers aren't settled. A state at a charge of 0 isn't counted, since some of the charge is in a band. If it is counted, then by HSE06's own states, at +1 and 0, (+1/0) lies 0.70 eV inside the conduction band. The energy of so spread an electron depends on the cell. At its one k-point, the perfect crystal's lowest empty level lies 0.98 eV above the conduction-band bottom, and the electron gains up to 0.18 eV by exchange with itself.", "A shallow level's depth isn't the hybrid's own, since the model takes its mass and permittivity from the study in r²SCAN. HSE06 often makes so wide a gap too narrow, by a few tenths of an eV or, in the widest, by over 2 eV, so levels may lie further from one edge or both than is given, and one just inside the true gap may be missed.", "The functionals r²SCAN, HSE06 and DD-RSH-CAM agree that this defect can turn positive (a donor level), and that it is stable at a charge of +1 and 0. A level counts here however deep it is, and needn't dope the crystal. Further charges may be stable in each. The one level that can be compared is (+1/0): r²SCAN, HSE06 and DD-RSH-CAM make it shallow by the same hydrogen-like model, and differ by under 1% of the gap. These results aren't independent: each hybrid starts from r²SCAN's structures and spins and tries no other charge, and r²SCAN takes HSE06's band edges.", "Across a series of dopants on Zn's site in this crystal, r²SCAN, HSE06 and DD-RSH-CAM mostly agree on the trend of the levels that all three give as values. Among 15 dopants, 74 pairs of those levels have the same charges and lie at least 5% of the gap apart in some functional, and all three put 62 of these pairs in the same order. That leaves out any level that one of them doesn't settle, on which they may agree less. On whether a dopant can turn positive, negative, both or neither anywhere in the gap, they agree for 13 of the 15 whose stable charges all three give."]}, "run_times": {"this_property": ["Our DFT code, r²SCAN single point (7 atoms, 121 k-points): 4 s on 4 vCPUs (AMD EPYC).", "Our DFT code, HSE06 single point with band energies (7 atoms, 121 k-points, bands at 3 k-points): 31 s on 16 vCPUs (AMD EPYC).", "Our DFT code, r²SCAN single point with band energies (7 atoms, 432 k-points, bands at 4 k-points): 5 s on 4 vCPUs (AMD EPYC).", "Our DFT code, r²SCAN DFPT Γ-point phonons, permittivity and Born charges with their ground state (7 atoms, 256 k-points, further k-points of its own for the field's response): 15 s on 16 vCPUs (AMD EPYC).", "pydefect, finite-size charge corrections, 12 runs: 2 to 4 s each on 4 vCPUs (AMD EPYC), summing to 27 s.", "Its runs, timed or not, include those on the perfect crystal, and the semilocal search for the defect's structures."]}}